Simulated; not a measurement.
{"formula": "Ta6PtSb", "space_group": "Pm-3", "property": "plasma frequency and Fermi velocity", "method": {"name": "r²SCAN", "program": "The DFT code and BoltzTraP2 26.3.1", "known_error": "In our tests on 28 metals, its plasma frequencies missed the measured ones by 13% in the median and were mostly too high, most of all in the magnets Fe and FeSn, at 1.7 and 2.6 times the measured."}, "notes": ["BoltzTraP2 interpolated the bands from 1482 irreducible k-points. The sums over the Fermi surface are at 300 K, without spin–orbit coupling. The plasma frequency is Drude's, unscreened. All electrons are taken to have one mean free path λ, which isn't calculated. Correlations that make electrons heavier are left out.", "These are the figures of the magnetic order that is given, and can change much with that order."], "caution": "The crystal's structure or ground state is in some doubt; see the notes after the results.", "values": {"plasma_frequency_eV": 2.57, "rms_fermi_velocity_1e5_m_per_s": 1.97, "resistivity_times_mean_free_path_1e-16_ohm_m2": 17.1, "spin_polarisation_of_current_percent": -1}, "structure": {"cell": {"a": 5.224}, "sites": [["Ta", "6f", 0.2473, 0, 0.5], ["Pt", "1a", 0, 0, 0], ["Sb", "1b", 0.5, 0.5, 0.5]], "relaxed_in": "r²SCAN", "starting_structure": "a calculated one, made by putting other elements into a structure from the Materials Project or the Crystallography Open Database and relaxing it with the learned potential PET-OMat"}, "ground_state": {"method": "r²SCAN", "program": "dft", "energy_above_hull_meV_per_atom": 76, "magnetic_order": "ferromagnetic", "kind_of_order_is_decided_in_this_method": false}, "notes_on_the_results": {"notes": ["The mean plasma frequency is 1.80 eV for the majority spin and 1.83 eV for the minority spin, which add in squares. In these sums the two spins have 0.67 and 0.49 states per eV and atom, with root-mean-square velocities of 1.82 and 2.16 × 10⁵ m/s. With one relaxation time, the current's spin polarisation is 1%, in favour of the minority spin.", "The remaining notes are on the crystal's structure and ground state.", "The magnetic order is undecided, since the lowest states are too close to rank with confidence. DFT often gives a metal weak moments that the real one lacks, so this one's may not be real."]}, "run_times": {"this_property": ["r²SCAN single point with band energies, 10 runs (8 atoms, 686 k-points, spin-polarised): from 6 s (bands at 38 k-points) to 38 s (bands at 320 k-points) on 16 vCPUs, summing to 3.5 min.", "BoltzTraP2, band interpolation and Boltzmann transport, 5 runs (8 atoms, 12 bands): from 5 s (38 irreducible k-points) to 26 s (1,482 irreducible k-points) on 4 vCPUs (AMD EPYC), summing to 52 s.", "Together these used 59 vCPU-minutes."]}}